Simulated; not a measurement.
{"formula": "SrHfO3", "space_group": "R-3c", "property": "large polarons", "method": {"name": "r²SCAN, by Fröhlich's model and Feynman's solution of it, from the band masses, the Born charges and the vibrations at Γ", "program": "dft", "known_error": "In our tests on six simple semiconductors and halides, the electrons' coupling lay within 20% of the value that follows from measurements in five (listed by Devreese, arXiv:cond-mat/0004497) and was half of it in CuCl (whose measured phonon we took from memory), and holes, edges of d or f bands and compounds of Pb, Bi or Po weren't tested."}, "notes": ["Spin–orbit coupling is left out. Where an edge is made of the levels of Hf, other than s levels, it can change that carrier's mass severalfold, and the other values change with the mass.", "Masses are in electron masses, at the polar phonons' energy from each band edge, and α is the Fröhlich coupling. The model leaves out short-range forces, which can trap a carrier whatever its α.", "Here k is in the reciprocal vectors of the cell that is given.", "The remaining notes are on the crystal's structure and ground state.", "The gap in r²SCAN is typically 20 to 30% too narrow, by our tests."], "caution": "Some of these results are doubtful; see the notes after them.", "structure": {"cell": {"a": 5.8, "c": 14.106}, "sites": [["Sr", "6a", 0, 0, 0.25], ["Hf", "6b", 0, 0, 0], ["O", "18e", 0.4371, 0, 0.25]], "relaxed_in": "r²SCAN", "starting_structure": "a calculated one from the Open Quantum Materials Database"}, "values": {"electron_frohlich_coupling": null, "electron_polaron_binding_meV": null, "electron_polaron_mass_m_e": null, "hole_frohlich_coupling": null, "hole_polaron_binding_meV": null, "hole_polaron_mass_m_e": null, "mean_longitudinal_polar_phonon_meV": null}, "ground_state": {"method": "r²SCAN", "program": "dft", "energy_above_hull_meV_per_atom": 0, "magnetic_order": "none"}, "notes_on_the_results": {"notes": ["A vibration at Γ is imaginary, at 32i cm⁻¹, so the crystal would distort. That vibration's kinetic energy is 84% O and 16% Sr.", "ε∞ is 4.08. What follows is for the undistorted crystal, and leaves out any vibration that stays imaginary with the long wave's own field. By the others, 1/ε∞ − 1/ε₀, as a mean over directions, is 0.222. The longitudinal polar modes that screen most lie between 45 and 89 meV. Of all this, only ε∞ counts as a value.", "Electrons, at Γ: the conductivity mass is 0.67, and α uses ⟨√m⟩² = 0.69. Summed over the polar modes, α is 2.79, and with a mean phonon of 64 meV the length √(ħ/2mω) is 9.3 Å. The polaron is bound by 185 meV, and its mass is 1.2. None of these numbers for the electrons counts as a value, since the crystal would distort.", "Holes, at Γ: the conductivity mass is 0.95, and α uses ⟨√m⟩² = 1.1. Summed over the polar modes, α is 3.45, and with a mean phonon of 64 meV the length √(ħ/2mω) is 7.4 Å. The polaron is bound by 233 meV, and its mass is 2.5. With the band's anisotropy, the coupling is taken to add to the polaron's mass as α = 4.13 would in a round band. By direction and band, the masses run from about 0.47 to 1.8 or more, so one mass stands for them only roughly. None of these numbers for the holes counts as a value, since the crystal would distort, and since in r²SCAN another valley at a point near k = (0, 0.49, 0.78), or a flat stretch of the band, lies within 0.05 eV of their edge, and the model leaves that out."]}, "run_times": {"this_property": ["r²SCAN DFPT Γ-point phonons, permittivity and Born charges with their ground state (10 atoms, 4×4×4 k-mesh, further k-points of its own for the field's response): 14 s on 16 vCPUs (AMD EPYC).", "r²SCAN single point with band energies, 3 runs (10 atoms, 4×4×4 k-mesh): from 11 s (bands at 30 k-points) to 17 s (bands at 56 k-points) on 4 vCPUs (Intel Xeon), summing to 39 s.", "Together these used 6.3 vCPU-minutes."]}}